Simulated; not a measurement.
{"formula": "LaBiO3", "space_group": "P2_1/c", "property": "band gap under pressure", "method": {"name": "r²SCAN, from cells of slightly less and more volume with the shape and atoms relaxed, at 0 K", "program": "dft", "known_error": "In our tests of r²SCAN on nine mostly stiff crystals without moments, the gap's dE/d ln V was on average 1.0 eV from the measured one and its dE/dP 7 meV per GPa, though a soft crystal's error per GPa can be many times that."}, "notes": ["The slopes leave out spin–orbit coupling, which can change them.", "The remaining notes are on the crystal's structure and ground state.", "With spin–orbit coupling a gap in r²SCAN is usually too narrow, so it needn't be nearer the real one than the gap without."], "caution": "Some of these results are doubtful; see the notes after them.", "structure": {"cell": {"a": 7.193, "b": 6.224, "c": 7.78, "beta": 100.84}, "sites": [["La", "4e", 0.144, 0.1989, 0.1582], ["Bi", "4e", 0.4033, 0.7362, 0.0553], ["O", "4e", 0.0346, 0.6489, 0.6513], ["O", "4e", 0.3197, 0.1213, 0.4552], ["O", "4e", 0.5188, 0.0578, 0.187]], "relaxed_in": "r²SCAN", "starting_structure": "a calculated one from the Alexandria database"}, "values": {"gap_slope_with_pressure_meV_per_GPa": null, "gap_slope_with_log_volume_eV": null, "least_direct_gap_slope_with_log_volume_eV": null, "hydrostatic_bulk_modulus_GPa": 41.9}, "ground_state": {"method": "r²SCAN", "program": "dft", "energy_above_hull_meV_per_atom": 130, "band_gap_eV": 2.35, "band_gap_with_spin_orbit_eV": 2.07, "magnetic_order": "none"}, "notes_on_the_results": {"notes": ["With 2% less and more volume (steps of 0.02 in ln V), and the shape and atoms relaxed, the pressure changes by +0.86 and −0.82 GPa, which is a bulk modulus of 41.9 GPa. Each 1% of volume changes a by 0.35%, b by 0.49% and c by 0.02%, and the angles too.", "The r²SCAN gap changes by +33 meV when squeezed and by −21 meV when stretched. Those make no single slope. The squeezed side alone gives a dE/d ln V of −1.63 eV and the stretched side −1.03, and neither counts as a result.", "The least direct gap changes by +33 meV when squeezed and by −21 meV when stretched. Those make no single slope. The squeezed side alone gives a dE/d ln V of −1.63 eV and the stretched side −1.03, and neither counts as a result.", "Its elastic constants didn't settle whether the structure is mechanically stable, and these results are for it with its symmetry kept.", "The remaining notes are on the crystal's structure and ground state.", "Another structure of this formula, one built by analogy with a form of LaAsO₃, in space group P2_1/m, lies 52 meV per atom below the crystal.", "Without spin–orbit coupling, a wide gap in r²SCAN of an oxide of Bi is typically within about 10% of the measured edge of absorption."]}, "run_times": {"this_property": ["r²SCAN relaxation in a fixed cell, 9 runs (20 atoms, 120 k-points): from 19 s (4 steps) to 61 s (7 steps) on 16 vCPUs, summing to 5.4 min.", "r²SCAN single point with band energies, 3 runs (20 atoms, bands at 56 k-points): from 9 s (36 k-points) to 21 s (30 k-points) on 16 vCPUs, summing to 47 s.", "Together these used 98 vCPU-minutes."]}}